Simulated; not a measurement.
{"formula": "MgMnGa", "space_group": "P2_1/m", "property": "plasma frequency and Fermi velocity", "method": {"name": "r²SCAN", "program": "The DFT code and BoltzTraP2 26.3.1", "known_error": "In our tests on 28 metals, its plasma frequencies missed the measured ones by 13% in the median and were mostly too high, most of all in the magnets Fe and FeSn, at 1.7 and 2.6 times the measured."}, "notes": ["BoltzTraP2 interpolated the bands from 770 irreducible k-points. The sums over the Fermi surface are at 300 K, without spin–orbit coupling. The plasma frequency is Drude's, unscreened. All electrons are taken to have one mean free path λ, which isn't calculated. Correlations that make electrons heavier are left out.", "These are the figures of the magnetic order that is given, and can change much with that order.", "The remaining notes are on the crystal's structure and ground state.", "r²SCAN can give a metal moments that are too large, or that the real one lacks, and can choose the wrong order.", "r²SCAN's large moments on Mn made several metals' volumes over 5% too large in our tests."], "caution": "The crystal's structure or ground state is in some doubt; see the notes after the results.", "structure": {"cell": {"a": 3.211, "b": 4.326, "c": 7.42, "beta": 91.08}, "sites": [["Mg", "2e", 0.2478, 0.25, 0.1263], ["Mn", "2e", 0.7277, 0.25, 0.4617], ["Ga", "2e", 0.2331, 0.25, 0.7458]], "relaxed_in": "r²SCAN", "starting_structure": "a calculated one from the Alexandria database"}, "values": {"plasma_frequency_eV": 3.24, "rms_fermi_velocity_1e5_m_per_s": 5.0, "resistivity_times_mean_free_path_1e-16_ohm_m2": 25.2, "lowest_plasma_frequency_eV": 2.37, "highest_plasma_frequency_eV": 3.83, "resistivity_times_mean_free_path_along_best_axis_1e-16_ohm_m2": 19.6, "resistivity_times_mean_free_path_along_worst_axis_1e-16_ohm_m2": 43.0}, "ground_state": {"method": "r²SCAN", "program": "dft", "energy_above_hull_meV_per_atom": 24, "magnetic_order": "antiferromagnetic"}, "notes_on_the_results": {"notes": ["The plasma frequency is 3.83 eV along b, 3.34 at 26° from [10−1] and 2.37 at 18° from [101], with a root mean square of 3.24. On their own k-mesh, these sums have 0.28 states per eV and atom at the Fermi level.", "The resistivity times λ is 19.6 × 10⁻¹⁶ Ω m² along b, 22.4 at 21° from [10−1] and 43.0 at 22° from [101], with a harmonic mean of 25.2.", "The remaining notes are on the crystal's structure and ground state.", "The crystal's relaxation began in space group P4/nmm with 6 atoms in the primitive cell, and didn't keep that symmetry.", "The crystal lies 24 meV per atom above another structure of this formula, one from our own calculations in space group Imma.", "The pattern of the opposed spins is in doubt, since the order that was lowest in rougher runs seems to lack a change of structure by which the ground state gained.", "Against the structure on which the magnetic orders were first compared, the lowest one's relaxation strains the crystal by up to 17.2% and shifts atoms by up to 0.30 Å."]}, "run_times": {"this_property": ["r²SCAN single point with band energies, 5 runs (12 atoms, 420 k-points, spin-polarised): from 21 s (bands at 109 k-points) to 60 s (bands at 770 k-points) on 16 vCPUs (AMD EPYC), summing to 3.2 min.", "BoltzTraP2, band interpolation and Boltzmann transport, 3 runs (12 atoms, 14 bands): from 6 s (276 irreducible k-points) to 11 s (770 irreducible k-points) on 4 vCPUs (AMD EPYC), summing to 24 s.", "Together these used 53 vCPU-minutes."]}}